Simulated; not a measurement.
{"formula": "RhZn2Ge2", "space_group": "C2/m", "property": "electric field gradients and quadrupole couplings", "method": {"name": "r²SCAN", "program": "dft", "known_error": "In our tests on 74 crystals, 83 quadrupole couplings of various elements lay typically 10% from the measured ones, and within 25% four times in five, though small ones can be far off."}, "notes": ["The gradients are for atoms at rest. Vzz is the tensor's principal value of largest size. A coupling is the size of eQVzz/h, for the isotope's tabulated quadrupole moment Q (Stone, IAEA, INDC(NDS)-0833, 2021). A site's number counts its element's sites in the structure's order."], "caution": "Some of these results are doubtful; see the notes after them.", "structure": {"cell": {"a": 9.35, "b": 3.335, "c": 11.352, "beta": 116.23}, "sites": [["Rh", "4i", 0.1222, 0, 0.3136], ["Zn", "4i", 0.1654, 0, 0.7066], ["Zn", "4i", 0.4298, 0, 0.1336], ["Ge", "4i", 0.141, 0, 0.0948], ["Ge", "4i", 0.3828, 0, 0.5275]], "relaxed_in": "r²SCAN", "starting_structure": "a calculated one from the Alexandria database"}, "values": {"sites": {"Rh": {"Vzz_1e21_V_per_m2": 5.52, "asymmetry": 0.36}, "Zn1": {"Vzz_1e21_V_per_m2": -7.7, "asymmetry": 0.38, "Vzz_axis": "along a (towards a neighbouring Rh)", "isotope": "67Zn", "quadrupole_coupling_size_MHz": 22.7, "highest_NQR_line_MHz": 6.63}, "Zn2": {"Vzz_1e21_V_per_m2": -2.17, "asymmetry": 0.8, "Vzz_axis": "at 36° to its shortest bond (to Ge)", "isotope": "67Zn", "quadrupole_coupling_size_MHz": 6.41, "highest_NQR_line_MHz": 1.75}, "Ge1": {"Vzz_1e21_V_per_m2": -8.82, "asymmetry": 0.89, "isotope": "73Ge", "quadrupole_coupling_size_MHz": 41.8, "highest_NQR_line_MHz": 6.5}, "Ge2": {"Vzz_1e21_V_per_m2": -8.23, "asymmetry": 0.25, "isotope": "73Ge", "quadrupole_coupling_size_MHz": 39.0, "highest_NQR_line_MHz": 6.47}}}, "ground_state": {"method": "r²SCAN", "program": "dft", "energy_above_hull_meV_per_atom": 158, "magnetic_order": "none"}, "notes_on_the_results": {"notes": ["At Rh, Ge1 and Ge2, a coarser mesh of k-points may change the gradient by up to a quarter, or by 0.04 × 10²¹ V/m² where it is small.", "Where the asymmetry is near 1, Vzz's sign and axis say little."]}, "run_times": {"this_property": ["r²SCAN single point with electric field gradients, 2 runs (10 atoms): 35 s (1,200 k-points) and 75 s (2,688 k-points) on 16 vCPUs (Intel Xeon)."]}}